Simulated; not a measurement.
{"formula": "Cu14ZnSi", "space_group": "Amm2", "property": "orbital make-up of the electronic states", "method": {"name": "r²SCAN, with Löwdin's projections of the states", "program": "our DFT code", "known_error": "In our tests on 61 crystals, our DFT code and VASP agreed within 0.05 eV on a centre and 1 point on a share nine times in ten, but another choice of orbitals often changes a share by 10 to 60% of itself, and typically moves a centre by 0.1 eV, or by 0.3 for an early metal's d and 0.7 for a metal's p."}, "notes": ["Our DFT code projects the states on free atoms' orbitals, made orthogonal by Löwdin's method, and our own script averages over energy, so counts and shares are approximate.", "A shell's centre is the mean energy of the middle 80% of its filled states, over all its element's atoms, and its marks are the means around their 10% and 90% points. Its count includes its share of the bonds, so a formally empty shell has one too.", "In our tests against measurement (in arXiv:1505.05245 and arXiv:2007.11150), r²SCAN put the d states of Zn and Cd 1.6 to 3.2 eV too high.", "Energies are from the Fermi level, and states are counted down to −12 eV, or −17 for Zn 3d and Si 3p. A shell may have gaps between its marks, so its centre is a mean and needn't be a level. Weight in a distant band can pull a mark far out, and the centre too.", "Densities of states are of both spins, and are converged to about 5%, except beside narrow peaks and in dips. Those at the Fermi level are averaged over about 0.1 eV, so beside a steep edge they take in its tail."], "caution": "Some of these results are doubtful; see the notes after them.", "structure": {"cell": {"a": 8.284, "b": 5.153, "c": 8.706}, "sites": [["Cu", "2a", 0, 0, 0.0001], ["Cu", "2a", 0, 0, 0.5007], ["Cu", "4c", 0.2446, 0, 0.1709], ["Cu", "4c", 0.2506, 0, 0.6715], ["Cu", "4d", 0, 0.2485, 0.7511], ["Cu", "4e", 0.5, 0.2485, 0.0933], ["Cu", "8f", 0.25, 0.2482, 0.921], ["Zn", "2b", 0.5, 0, 0.3429], ["Si", "2b", 0.5, 0, 0.8434]], "relaxed_in": "r²SCAN", "starting_structure": "a calculated one from the Alexandria database"}, "values": {"filled_shells": {"Cu 3d": {"electrons_per_atom": 9.8, "centre_eV": -3.16, "lower_mark_eV": -4.7, "upper_mark_eV": -1.9}, "Zn 3d": {"electrons_per_atom": 10.0, "centre_eV": -8.05, "lower_mark_eV": -8.3, "upper_mark_eV": -7.2}, "Si 3p": {"electrons_per_atom": 3.5, "centre_eV": -4.68, "lower_mark_eV": -8.1, "upper_mark_eV": -0.8}}, "states_at_the_fermi_level_per_eV_per_atom": 0.31, "mean_states_per_eV_per_atom_in_ranges_from_the_fermi_level": {"−1.5 to 0 eV": 0.36, "−0.3 to 0 eV": 0.32, "0 to 0.3 eV": 0.28, "0 to 1.5 eV": 0.25}, "shares_at_the_fermi_level_percent": {"Cu 3d": 30, "Si 3p": 9, "the rest": 61}, "states_at_the_fermi_level_per_eV_per_atom_of_its_element": {"Cu 3d": 0.11, "Zn 3d": 0.012, "Si 3p": 0.45}}, "ground_state": {"method": "r²SCAN", "program": "our DFT code", "energy_above_hull_meV_per_atom": 29, "magnetic_order": "none"}, "notes_on_the_results": {"notes": ["Within 1.5 eV of the Fermi level the density of states, per eV and atom and averaged over about 0.1 eV, is highest (0.59) at the lower end of that range. Within 1.5 eV of the Fermi level it is lowest (0.22) at +1.05 eV.", "The rest of the states lies in shells that aren't named, such as most elements' outer s, or in no orbital, as between the atoms. At the Fermi level it is so large that the named shells are a poor description. Most metals' empty p shells aren't projected on, so their neighbours' counts and shares take in part of that weight."]}, "run_times": {"this_property": ["Our DFT code, r²SCAN single point with density of states (16 atoms, 320 k-points, 1,800-point k-mesh for the density of states): 96 s on 16 vCPUs (AMD EPYC)."]}}